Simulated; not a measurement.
{"formula": "Cu5In", "space_group": "P4/mmm", "property": "Bader charges", "method": {"name": "r²SCAN, with Bader's analysis of the density", "program": "our DFT code", "known_error": "In our tests on over 100 crystals, our DFT code's and VASP's mean charges of an element differed by 0.01 e in the median, and by about 0.3 e at most, in perchlorates, where our DFT code's match a calculation with all the electrons."}, "notes": ["Sites are numbered by element in the order of the structure's list, and are given only where an element's atoms differ by 0.05 e or more.", "A Bader charge is not an oxidation state: in a salt it's usually smaller, and in an alloy it also counts how the atoms share the space.", "Our own script averages the atoms' charges, and gives any maximum of the density on a bond between two like atoms of a non-metal or metalloid to those atoms.", "Electrons between the atoms, as in an electride, count as an atom's unless the density has a maximum there."], "caution": "The crystal's structure or ground state is in some doubt; see the notes after the results.", "values": {"mean_charges_e": {"Cu": -0.05, "In": 0.25}, "charges_of_unlike_sites_e": {"Cu1": 0.0, "Cu2": -0.11, "Cu3": -0.01}, "mean_basin_volumes_Å3": {"Cu": 12.3, "In": 17.5}}, "structure": {"cell": {"a": 3.016, "c": 8.664}, "sites": [["Cu", "1a", 0, 0, 0], ["Cu", "2g", 0, 0, 0.2976], ["Cu", "2h", 0.5, 0.5, 0.1499], ["In", "1d", 0.5, 0.5, 0.5]], "relaxed_in": "r²SCAN", "starting_structure": "a calculated one from the Alexandria database"}, "ground_state": {"method": "r²SCAN", "program": "our DFT code", "energy_above_hull_meV_per_atom": 69, "magnetic_order": "none"}, "notes_on_the_results": {"notes": ["The remaining notes are on the crystal's structure and ground state.", "Another structure of this formula, one from Alexandria in space group P-62m, lies 34 meV per atom below the crystal."]}, "run_times": {"this_property": ["Our DFT code, r²SCAN single point with Bader charges (6 atoms, 1,024 k-points): 20 s on 4 vCPUs (Intel Xeon)."]}}